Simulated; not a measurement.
{"formula": "C2H6N4O4PRb", "space_group": "Fdd2", "property": "surface energy and band edges", "of": {"face": "(0 1 0)", "termination": "H (out of NH), with NH (out of NH2) at 0.83 Å, CO at 2.00 Å, O at 2.13 Å, H (out of NH2) at 2.84 Å, NH at 3.13 Å, RbP at 3.40 Å, N (out of NH) at 3.66 Å and NH2 at 3.96 Å beneath it as cut"}, "method": {"name": "r²SCAN+rVV10 on a slab, with HSE06 for the band edges that are marked so", "program": "dft", "known_error": "In our tests on ten faces, ionisation energies were on average 0.4 eV off in HSE06 and 0.8 in r²SCAN, and up to 1.1 and 1.7 too low (MgO), and seven faces' affinities 0.3 and 0.4 eV off on average, and up to 0.9 and 1.2; the surface energy is untested."}, "notes": ["The cut isn't flat, but goes round some atoms.", "The cut breaks 6.8 Rb–O (2.99 to 3.00 Å) bonds per nm², besides 10.2 H···O (1.86 to 1.89 Å) hydrogen bonds, for the two new faces together.", "The slab is bare and stoichiometric. A learned potential (PET-OMat) chose its cut and starting positions, from which r²SCAN+rVV10 relaxed it, with its middle held. A reconstruction may have been missed.", "The remaining notes are on the crystal's structure and ground state.", "The gap in r²SCAN+rVV10 is typically 20 to 30% too narrow, by our tests."], "structure": {"cell": {"a": 10.609, "b": 12.538, "c": 11.061}, "sites": [["Rb", "8a", 0, 0, -0.0008], ["C", "16b", 0.0845, 0.1375, 0.7157], ["P", "8a", 0, 0, 0.3196], ["O", "16b", 0.0129, 0.3608, 0.2801], ["O", "16b", 0.0295, 0.1008, 0.253], ["N", "16b", 0.0984, 0.2978, 0.9512], ["N", "16b", 0.1247, 0.229, 0.6607], ["H", "16b", 0.0312, 0.2929, 0.8866], ["H", "16b", 0.0715, 0.2941, 0.6839], ["H", "16b", 0.1113, 0.4792, 0.2317]], "relaxed_in": "r²SCAN+rVV10", "starting_structure": "a calculated one from the Materials Project", "slab": {"atoms": 108, "thickness_A": 18.8, "surface_cell": {"a": 7.66, "b": 7.66, "gamma": 92.4}}}, "values": {"surface_energy_J_per_m2": 0.38, "ionisation_energy_eV": 5.91, "electron_affinity_eV": -0.03, "ionisation_energy_hse06_eV": 6.6, "electron_affinity_hse06_eV": -0.43, "tensile_surface_stress_averaged_over_directions_N_per_m": -0.1, "outer_atoms_move_out_from_slab_middle_A": {"H": 0.0}}, "ground_state": {"method": "r²SCAN+rVV10", "program": "dft", "energy_above_hull_meV_per_atom": 21, "magnetic_order": "none"}, "notes_on_the_results": {"notes": ["The slab's lowest empty level lies 0.6 eV below the crystal's conduction band. It isn't counted as a state of the face, since it is bound by under 0.7 eV, if at all, and so probably spreads into the vacuum."]}, "run_times": {"this_property": ["The learned potential PET-OMat, first guess at the structure, which DFT may not use (36 atoms): 18 s on 4 vCPUs (Intel Xeon).", "The learned potential PET-OMat, screening and relaxations of candidate slabs, 5 runs: from 4.2 min (at most 128 atoms, 1 face) to 8.9 min (at most 128 atoms, 8 faces) on 16 vCPUs (AMD EPYC), summing to 31 min.", "r²SCAN+rVV10 relaxation in a fixed cell, 4 runs (cell with vacuum): from 49 s (72 atoms, 9 k-points, 7 steps) to 94 s (180 atoms, 4 k-points, 8 steps) on 16 vCPUs, summing to 4.4 min.", "r²SCAN+rVV10 single point, 12 runs: from 20 s (72 atoms, 4 k-points, cell with vacuum) to 5.3 min (180 atoms, 42 k-points, cell with vacuum) on 16 vCPUs (AMD EPYC), summing to 18 min.", "r²SCAN+rVV10 single point, 4 runs (36 atoms, 36 k-points): 17 to 23 s each on 4 vCPUs (AMD EPYC), summing to 82 s.", "r²SCAN+rVV10 single point with band energies, 2 runs (cell with vacuum): 75 s (108 atoms, 9 k-points, bands at 20 k-points) and 2.5 min (180 atoms, 6 k-points, bands at 14 k-points) on 16 vCPUs (AMD EPYC).", "r²SCAN+rVV10 single point with band energies, 2 runs (36 atoms, bands at 1 k-point): 12 s (16 k-points) and 17 s (3×3×3 k-mesh) on 4 vCPUs (AMD EPYC).", "HSE06 single point with band energies (36 atoms, 16 k-points, bands at 5 k-points): 37 s on 16 vCPUs (AMD EPYC).", "HSE06 single point, 2 runs (4 k-points, cell with vacuum): 50 s (72 atoms) and 1.9 min (108 atoms) on 16 vCPUs (AMD EPYC).", "Together these used 16 vCPU-hours.", "These runs were for 4 cuts of its faces together."]}}